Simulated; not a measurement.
{"title": "Diffusion of Al through NbB₂, by Nb vacancies", "series": ["Al in conducting borides, oxides and phosphides, on a metal's site", "Guests in NbB₂, on the Nb site"], "method": "Plane-wave PAW DFT in our DFT code, in a neutral periodic cell of the ideal crystal, of fixed size, at 0 K, with no zero-point energy or spin–orbit coupling. The learned potential PET-OMat-S 1.0 proposed starting structures, and gives none of the values. r²SCAN relaxed them with quicker settings: a 2×2×2 k-mesh, a smearing of 0.2 eV, coarser grids, larger cores for a host's late metals, and plane waves that fade out around 390 eV. r²SCAN's energies are single points at those structures, on a 6×6×5 mesh (interpolated from a coarser one) with that cutoff at 390 eV and a search for lower electronic and magnetic states, and are extrapolated from a smearing of 0.1 eV to none. PBEsol, RPBE and optB86b-vdW gave single points on the coarse mesh, with spin only where r²SCAN has moments and with those structures stretched to each one's own lattice, and take r²SCAN's correction for the mesh. HSE06 did likewise at r²SCAN's lattice, for r²SCAN's lowest form and highest saddle alone, though a hybrid on so coarse a mesh is unreliable in a conductor.", "search": "The potential found 8 forms and tried 47 paths between them. r²SCAN then made 10 relaxations, screened the saddles that could matter by single points, and made 4 climbing-image elastic bands, from bent starts. No saddle's vibrations were calculated. The search allows one vacancy, within 5.6 Å of the guest, and at most one host atom on a wrong site, so it leaves out clusters of vacancies. This is diffusion through the perfect lattice, while in a real film grain boundaries are often much faster.", "definitions": "The migration barrier is the highest saddle of the lowest path found on which the guest can travel without end, over the defect's lowest form. The pair has to travel as a whole, so the vacancy must also get round the guest, or leave it and come back. A binding energy is positive where the two attract. The activation energies are the highest saddle over the lone guest on its site, with and without the cost of making the vacancy, and hold at low temperature while few guests are paired. But where a vacancy costs less than the binding energy, most guests on these sites are paired in equilibrium, so the one with equilibrium vacancies counts from the pair, and equals the migration barrier. Clusters aren't allowed for. A guest that prefers another sort of site has to pay that difference too. A removed host atom joins its own pure element (body-centred cubic Nb; α-rhombohedral B), so energies for different sites aren't for one equilibrium. A relaxation volume is by how much the defect would swell the crystal at a fixed shape (which the bulk modulus also assumes), and directions are on the conventional cell's three axes.", "known_errors": "Against measurements, the main method's activation energies with equilibrium vacancies, taken at a pure element's chemical potential or midway between the two and not at these records' narrower limits, were 51% off on average (2.25 eV, and at worst 101% too high, for Mo in MoSi₂) for 10 cases in TiC, ZrC, NbC, NiAl, MoSi₂, TiSi₂, CoSi₂ and TiN, and 9 were too high. That misses our mark for the values. The other functionals erred alike. The cell's size and the search's limits explain a part. The rest, which wasn't tested, is probably that real samples are off stoichiometry, and diffuse by clusters of defects or along boundaries. So diffusion in a real film may be many decades faster. The barrier wasn't checked apart from the other terms. In tests, a final mesh 1.6 times as dense moved 9 barriers by 0.01 eV on average (0.4% of their size, and 0.03 eV at most), and 21 vacancies' formation energies by 0.03 eV on average (1.4% of their size, and 0.13 eV at most). Cells of twice the size moved 14 barriers by 0.09 eV on average (3.0% of their size, and 0.39 eV at most), and 12 vacancies' formation energies by 0.07 eV on average (2.3% of their size, and 0.29 eV at most). VASP in our DFT code's place moved 7 barriers by 0.01 eV on average (0.3% of their size, and 0.02 eV at most), and 4 vacancies' formation energies by 0.01 eV on average (0.3% of their size, and 0.02 eV at most). The search can miss a lower path or form. Of 53 routes that a test searched again, twice as hard and with other potentials, 4 ended with a saddle or a resting form over 0.1 eV lower, and 2 with one that much higher, by up to 23% of the barrier. Binding energies are less sure in proportion. The denser mesh moved 7 of them by 0.03 eV on average (9% of their size, and 0.06 eV at most), and the larger cells moved 10 by 0.04 eV (10%, and 0.14 eV at most).", "host": {"name": "NbB₂", "structure": "AlB₂ type", "space_group": "P6/mmm (191)", "r²SCAN lattice constants, Å": [3.102, 3.102, 3.324], "r²SCAN bulk modulus, GPa": 297, "supercell": "192 sites, at least 12.41 Å from their images", "formation energy, eV per atom": {"r²SCAN": -0.75, "PBEsol": -0.79, "RPBE": -0.71, "optB86b-vdW": -0.74}, "r²SCAN mean Bader charges, e": {"Nb": 1.42, "B": -0.71}}, "values": {"migration barrier, eV": {"r²SCAN": 5.13, "PBEsol": 5.51, "RPBE": 4.99, "optB86b-vdW": 5.1, "HSE06": 5.21}, "vacancy's formation energy, eV": {"against pure Nb": {"r²SCAN": 1.35, "PBEsol": 1.87, "RPBE": 1.36, "optB86b-vdW": 1.57}}, "binding energy of the lowest pair, eV": {"r²SCAN": 0.05, "PBEsol": 0.05, "RPBE": 0.04, "optB86b-vdW": 0.05}, "activation energy at a fixed concentration of vacancies, eV": {"r²SCAN": 5.08, "PBEsol": 5.46, "RPBE": 4.95, "optB86b-vdW": 5.06}, "r²SCAN binding energy of a pair 5.37 Å apart, eV": 0.05, "the path's highest hop that moves the guest": {"in which": "the guest moves 2.72 Å", "its top over the lowest pair, eV": {"r²SCAN": 1.22, "PBEsol": 1.44, "RPBE": 1.23, "optB86b-vdW": 1.22}}, "directions": "That barrier is for travel within the (0 0 1) plane or any equivalent. A vacancy that goes further than 5.6 Å from the guest wasn't tried, and might open more directions at that barrier.", "migration barrier in all three dimensions (an upper bound), eV": {"r²SCAN": 8.03, "PBEsol": 8.41, "RPBE": 7.73, "optB86b-vdW": 8.02}, "agreement": "r²SCAN, PBEsol, RPBE and optB86b-vdW put the migration barrier from 4.99 to 5.51 eV, a spread of 10% of r²SCAN's value."}, "rates": {"about": "Each is log₁₀ of a rate in s⁻¹, as ν exp(−E/kT) with that functional's energy. ν is 5.3 THz, the frequency in a sine-shaped well of the limiting hop's r²SCAN height, length and mass. That leaves out the entropy and the number of equivalent hops, which can add two or more decades, and an error of 0.1 eV is 0.75 decades at 400 °C.", "one pair's passages over the highest saddle": {"100 °C": {"r²SCAN": -56.5, "PBEsol": -61.6, "RPBE": -54.7, "optB86b-vdW": -56.2}, "400 °C": {"r²SCAN": -25.7, "PBEsol": -28.5, "RPBE": -24.7, "optB86b-vdW": -25.5}, "800 °C": {"r²SCAN": -11.4, "PBEsol": -13.1, "RPBE": -10.7, "optB86b-vdW": -11.2}}}, "the lowest form, in r²SCAN": {"form": "The guest is on a site of Nb, 0.01 Å from its centre. Empty site: Nb (5.4 Å from the guest).", "guest's nearest atoms' distances, Å": {"B": [2.41, 2.41, 2.41, 2.41, 2.41, 2.41, 2.42, 2.42, 2.42, 2.42, 2.42, 2.42], "Nb": [3.09, 3.09, 3.1, 3.1, 3.11, 3.11]}, "guest's Bader charge, e": 2.43, "guest's Bader volume, Å³": 4.0, "guest's moment, μB": 0.0, "relaxation volume, Å³": -6.9, "atoms around the guest (x y z from it, Å)": "B 1.53 -0.87 -1.65; B -1.53 -0.87 -1.65; B -1.53 -0.87 1.65; B 1.53 -0.87 1.65; B 0.00 -1.77 -1.64; B 0.00 -1.77 1.64; B -1.53 0.90 -1.64; B 1.53 0.90 -1.64; B 1.53 0.90 1.64; B -1.53 0.90 1.64; B 0.00 1.78 -1.64; B 0.00 1.78 1.64; Nb -1.54 -2.68 0.00; Nb 1.54 -2.68 0.00; Nb -3.10 0.01 0.00; Nb 3.10 0.01 0.00; Nb -1.55 2.70 0.00; Nb 1.55 2.70 0.00; Nb 0.00 0.00 -3.36; Nb 0.00 0.00 3.36"}, "the highest saddle, in r²SCAN": {"on a hop in which": "an atom of Nb moves 3.07 Å", "that atom's nearest atoms' distances, Å": {"B": [2.08, 2.08, 2.31, 2.31, 2.5, 2.5, 2.51, 2.51], "Al": [2.48]}, "guest's nearest atoms' distances, Å": {"B": [2.22, 2.22, 2.33, 2.33, 2.34, 2.34, 2.54, 2.54, 2.55, 2.56], "Nb": [2.48, 2.83, 2.83]}, "guest's Bader charge, e": 2.24, "guest's Bader volume, Å³": 4.3, "guest's moment, μB": 0.0, "relaxation volume, Å³": 1.1, "atoms around the guest (x y z from it, Å)": "B 1.24 -0.72 -1.69; B 1.24 -0.72 1.70; B 1.22 1.06 -1.68; B 1.22 1.06 1.68; B -0.31 -1.59 -1.68; B -0.31 -1.59 1.69; Nb -2.16 1.22 0.00; B -0.38 1.91 -1.63; B -0.38 1.91 1.63; B -1.85 -0.64 -1.64; B -1.85 -0.64 1.64; Nb 1.26 -2.53 0.00; Nb 2.83 0.17 0.00; B -1.85 1.07 -2.05; B -1.85 1.07 2.05; Nb -1.87 -2.43 0.00; Nb 1.18 2.83 0.00; Nb -0.29 0.16 -3.44; Nb -0.29 0.16 3.45"}, "path": {"about": "Energies here are r²SCAN's with the quicker settings, over form A, which is the lowest with the final ones. These hops can be repeated without end, and each round advances the guest by 1.55 Å along [1 1 0] on average.", "forms": {"A": {"energy, eV": 0.0, "form": "The guest is on a site of Nb, 0.01 Å from its centre. Empty site: Nb (5.4 Å from the guest)."}, "B": {"energy, eV": 0.0, "form": "The guest is on a site of Nb, 0.19 Å from its centre. Empty site: Nb (2.9 Å from the guest)."}}, "hops": [{"from": "B", "to": "B", "in which": "an atom of Nb moves 3.07 Å", "top, eV": 5.1}, {"from": "B", "to": "B", "in which": "the guest moves 2.72 Å", "top, eV": 1.22}]}, "notes_on_the_results": {"doubts": ["In r²SCAN this ideal crystal would gain by forming vacancies at any chemical potentials, so a real one probably differs from it, and nothing is given for an equilibrium."]}, "run_times": ["r²SCAN relaxation of the perfect supercell, in our DFT code (192 atoms): 84 s on 16 vCPUs (AMD EPYC).", "r²SCAN single points at the full cutoff, on the fine mesh with a search for lower electronic states, and on the coarse mesh, in our DFT code, 8 runs (191 to 192 atoms): 658 to 1,278 s each on 16 vCPUs (AMD EPYC, Intel Xeon).", "single points in PBEsol, RPBE, optB86b-vdW, in our DFT code, 4 runs (191 to 192 atoms): 158 to 1,276 s each on 8 vCPUs (AMD EPYC, Intel Xeon).", "relaxations of a reference crystal or molecule in each functional, in our DFT code, 8 runs (1 to 36 atoms): 5 to 49 s each on 8 vCPUs (AMD EPYC, Intel Xeon).", "a search for forms and paths with the learned potential PET-OMat-S 1.0, which only proposes structures (191 atoms): 1,407 s on 8 vCPUs (AMD EPYC).", "a stretch of the search for the lowest path, which is many r²SCAN relaxations and elastic bands, in our DFT code, 2 runs (191 atoms): 582 to 3,392 s each on 16 vCPUs (AMD EPYC).", "single points in HSE06, in our DFT code (191 atoms): 45 s on one H200.", "a search for single sites' forms with the learned potential PET-OMat-S 1.0, which only proposes structures, 2 runs (191 to 192 atoms): 115 to 722 s each on 4 vCPUs (AMD EPYC).", "r²SCAN relaxations of one site, in our DFT code, 2 runs (191 to 192 atoms): 99 to 108 s each on 8 vCPUs (AMD EPYC)."]}